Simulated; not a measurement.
{"formula": "Na3Li3CrBr8", "space_group": "C2/m", "property": "refractive index and optical absorption", "method": {"name": "r²SCAN+U+rVV10 by independent particles, moved to HSE06's gap, without excitons, local fields, phonons or spin–orbit coupling", "program": "dft", "known_error": "We have no test on magnets, and in our tests on 54 other crystals with direct gaps over 1.2 eV, it missed the refractive index measured below the gap by 3% on average."}, "notes": ["The onsets share the error of HSE06's gap. In our tests on 44 magnetic insulators of 3d metals, HSE06 missed the measured gap, mostly an edge of absorption, by 0.7 eV on average, and was usually too wide.", "Coordinates of k are in the reciprocal axes of the conventional cell.", "The remaining notes are on the crystal's structure and ground state.", "In our tests on five chlorides and bromides, the gap in r²SCAN with a U was up to 1.5 eV too narrow.", "r²SCAN+U+rVV10 can choose the wrong magnetic order, or give one to a crystal that really has none.", "With a U, an order of the d orbitals can distort a crystal far more than it really does."], "caution": "Some of these results are doubtful; see the notes after them.", "values": {"refractive_index_at_long_wavelengths": 1.75, "electronic_permittivity": 3.05, "refractive_index_at_589_nm": 1.78, "refractive_index_at_589_nm_by_polarisation": {"at 57° from a": 1.76, "at 29° from c": 1.79, "at 20° from b": 1.79}, "birefringence_at_long_wavelengths": 0.024, "birefringence_at_589_nm": 0.023, "abbe_number": 22, "onset_of_direct_absorption_at_1_per_μm_eV": 2.81, "onset_above_band_gap_eV": 0.14, "onset_of_direct_absorption_at_10_per_μm_eV": 5.95, "direct_absorption_at_589_nm_per_μm": 0, "efficiency_of_an_ideal_solar_cell_0.5_μm_thick_by_direct_absorption_percent": 3.8}, "structure": {"cell": {"a": 13.836, "b": 7.802, "c": 8.058, "beta": 124.25}, "sites": [["Na", "2a", 0, 0, 0], ["Na", "4e", 0.25, 0.25, 0], ["Li", "2d", 0, 0.5, 0.5], ["Li", "4f", 0.25, 0.25, 0.5], ["Cr", "2c", 0, 0, 0.5], ["Br", "4i", 0.2556, 0, 0.2691], ["Br", "4i", 0.2559, 0, 0.7401], ["Br", "8j", 0.0053, 0.2383, 0.2812]], "relaxed_in": "r²SCAN+U+rVV10 (U = 1 eV on Cr)", "starting_structure": "a calculated one from the Alexandria database"}, "ground_state": {"method": "r²SCAN+U+rVV10", "program": "dft", "energy_above_hull_meV_per_atom": 14, "magnetic_order": "ferromagnetic"}, "notes_on_the_results": {"notes": ["Every transition is moved up by 1.56 eV, which makes the least direct gap 2.80 eV, as in HSE06. The band gap in HSE06 is 2.66 eV, and without phonons nothing is absorbed between the two.", "The transition across r²SCAN+U+rVV10's least direct gap, at a point near k = (0, 0.48, 0.5), is weak: its Kane energy 2|p|²/m is 0.13 eV, as a mean over polarisations. No transition at that point up to 3.0 eV higher has a mean Kane energy of 1 eV.", "The polarisations' onsets lie close together: their spread, from where one reaches 1 per μm to where all do, is 0.08 eV.", "Up to 10 eV, the mean ε₂, smoothed by 0.1 eV, has peaks of 0.35 at 2.9 eV, 0.37 at 5.1 eV and 0.64 at 6.0 eV.", "Sunlight (AM1.5G) offers 4.4 mA/cm² above the band gap of 2.66 eV, of which a film 500 nm thick on a mirror, with no reflection at its front, absorbs 1.7 by direct transitions. With only the radiative loss of a perfect absorber with that gap, a film's efficiency would be 3.8%. That is as uncertain as the absorption near the edge.", "The shift exceeds the gap that it corrects, so the strength of the absorption near the edge is uncertain. Where that absorption is strong, the index is uncertain too, even at long wavelengths. In a magnet one shift for all transitions is crude, and those within an ion's own shell, which colour many such crystals, are missing.", "The remaining notes are on the crystal's structure and ground state.", "The crystal's relaxation began in space group R-3m with 15 atoms in the primitive cell, and didn't keep that symmetry."]}, "run_times": {"this_property": ["HSE06 single point with band energies (15 atoms, 3×3×3 k-mesh, bands at 7 k-points, spin-polarised): 25 s on 16 vCPUs (AMD EPYC).", "r²SCAN+U+rVV10 single point with independent-particle optics (15 atoms, 200 k-points, 100-point k-mesh for the optics, 127 bands, k·p interpolation between the k-points, spin-polarised): 37 s on 16 vCPUs (AMD EPYC).", "r²SCAN+U+rVV10 single point with independent-particle optics (15 atoms, 200 k-points, 1 k-point for the optics, 28 empty bands, spin-polarised): 51 s on 16 vCPUs (Intel Xeon).", "Together these used 30 vCPU-minutes."]}}